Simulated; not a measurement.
{"formula": "CaRu2P2", "space_group": "I4/mmm", "property": "electron–phonon coupling and superconductivity", "method": {"name": "Harmonic phonons and their coupling to the electrons by linear response in r²SCAN, without spin–orbit coupling, and then the isotropic Eliashberg equations, with an assumed μ* of 0.13, the conventional value (arXiv:cond-mat/9604124), which we take at the phonons' root mean square energy", "program": "dft", "known_error": "In our tests on 39 superconductors it gave 0.3 to 5.5 times the measured transition temperature, and typically 1.3 times, on 20 its λ was typically 1.5 times the value inferred from experiment, and a few metals that hardly superconduct, or don't, got transitions of up to 12 K."}, "notes": ["The mesh of phonons stands for a supercell 11 Å wide. The electrons' smearing of 0.4 eV, with which the phonons were calculated, can hide a weak charge-density wave. For the sums over the Fermi surface, the phonons and their coupling were interpolated onto a much denser mesh.", "A transition temperature of zero means that none was found down to 0.1 K."], "values": {"electron_phonon_coupling_lambda": 0.29, "lambda_by_the_element_that_moves": {"Ca": 0.05, "Ru": 0.15, "P": 0.09}, "three_lowest_branches_share_of_lambda_percent": 45, "most_strongly_coupled_share_of_the_zone_that_gives_half_of_lambda_percent": 40, "superconducting_temperature_K": 0.0, "superconducting_temperature_at_other_mu_star_K": {"0.10": 0, "0.16": 0}, "superconducting_temperature_anisotropic_K": 0.0, "sommerfeld_coefficient_with_phonon_enhancement_mJ_per_K2_per_mol_of_formula_units": 3.8, "states_of_both_spins_at_fermi_level_per_eV_per_atom": 0.25, "plasma_energy_eV": 4.2, "root_mean_square_fermi_speed_1e6_m_per_s": 0.66, "coupling_weighted_logarithmic_mean_phonon_energy_meV": 19, "coupling_weighted_root_mean_square_phonon_energy_meV": 27, "lambda_times_mean_square_phonon_energy_meV2": 210, "phonon_energy_below_which_half_of_lambda_lies_meV": 20, "highest_phonon_energy_meV": 52}, "structure": {"cell": {"a": 4.046, "c": 9.884}, "sites": [["Ca", "2a", 0, 0, 0], ["Ru", "4d", 0, 0.5, 0.25], ["P", "4e", 0, 0, 0.365]], "relaxed_in": "r²SCAN", "starting_structure": "a calculated one from the Materials Project"}, "ground_state": {"method": "r²SCAN", "program": "dft", "energy_above_hull_meV_per_atom": 0, "magnetic_order": "none"}, "notes_on_the_results": {"notes": ["With an eighth of the points on the mesh for the Fermi surface, λ comes out within 1%. The full mesh's density of states is within 3% of the converged one. The phonons' own mesh wasn't refined. At q = (0.5, 0, 0.5) in the reciprocal axes of the cell that is given, where a distortion would double the primitive cell, the phonons are merely interpolated, so an instability there could be missed."]}, "run_times": {"this_property": ["r²SCAN single point, 2 runs (5 atoms): 3 s (128 k-points) and 4 s (1,125 k-points) on 4 vCPUs (AMD EPYC).", "r²SCAN relaxation (5 atoms, 512 k-points, 2 steps): 4 s on 4 vCPUs (AMD EPYC).", "r²SCAN DFPT electron–phonon coupling with its ground state, Boltzmann resistivity and Eliashberg equations (5 atoms, 432 k-points, 16-point q-mesh, 8,192-point fine k- and q-mesh): 40 min on 16 vCPUs (Intel Xeon).", "Together these used 11 vCPU-hours."]}}